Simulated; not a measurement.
{"formula": "La2CuScSe5", "space_group": "Cmc2_1", "property": "spin–orbit splittings at the band edges", "method": {"name": "r²SCAN with spin–orbit coupling", "program": "dft", "known_error": "In our tests on 11 semiconductors with no atom heavier than tellurium, r²SCAN's split-off energies were typically 5% under the measured ones (in Carrier and Wei, arXiv:cond-mat/0403409), while its gaps are usually too narrow, and its spin splittings have had only one test against measurement (Sakano et al., arXiv:1205.3005)."}, "notes": ["The bands, and so the gap, were made self-consistent with spin–orbit coupling, with no atom moved.", "Coordinates of k are in the reciprocal axes of the conventional cell.", "The remaining notes are on the crystal's structure and ground state.", "r²SCAN puts Cu's and Ag's filled d levels too high, so such a compound's gap is typically 0.6 to 1.1 eV too narrow, and can close."], "caution": "Some of these results are doubtful; see the notes after them.", "structure": {"cell": {"a": 4.074, "b": 17.507, "c": 12.113}, "sites": [["La", "4a", 0, 0.1115, 0], ["La", "4a", 0, 0.1253, 0.3783], ["Cu", "4a", 0, 0.4332, 0.238], ["Sc", "4a", 0, 0.1923, 0.6769], ["Se", "4a", 0, 0.0471, 0.6348], ["Se", "4a", 0, 0.2891, 0.0253], ["Se", "4a", 0, 0.3072, 0.3315], ["Se", "4a", 0, 0.3511, 0.6856], ["Se", "4a", 0, 0.499, 0.9101]], "relaxed_in": "r²SCAN", "starting_structure": "a calculated one from the Alexandria database"}, "values": {"r²SCAN_gap_without_the_coupling_eV": 0.47, "r²SCAN_gap_with_the_coupling_eV": 0.45, "valence_top_at": "Γ", "conduction_bottom_at": "near k = (0, 0.08, 0)", "valence_spin_splitting_meV": 0, "valence_spin_splitting_coefficient_α_eV_Å": 0.12, "conduction_spin_splitting_meV": 6, "conduction_spin_splitting_coefficient_α_eV_Å": 0.1}, "ground_state": {"method": "r²SCAN", "program": "dft", "energy_above_hull_meV_per_atom": 0, "magnetic_order": "none"}, "notes_on_the_results": {"notes": ["r²SCAN's gap with the coupling, 0.45 eV, is well under HSE06's with spin–orbit coupling, 0.86, which can make the spin splittings many times too large.", "Without the coupling, neither edge is a threefold level that lies clear of the other bands, so no split-off energy is given.", "Spins at the valence edge: the band's two branches lie within 1 meV of each other. Near Γ they part by 2αk, with a linear coefficient α of 0.12 eV Å along [1 0 0] and next to nothing across it. The spins keep mostly to one axis, along [0 1 0]. Their component along it makes up 96% of their squared length, with each direction of k weighted by its splitting squared. Rashba's pattern makes up 70% of the spins' squared length, with the same weights.", "Spins at the conduction edge: the band's two branches lie 5.9 meV apart. The edge lies 0.030 Å⁻¹ from Γ, where time reversal makes them meet, and 1.4 meV lower than the band there. Near Γ they part by 2αk, with a linear coefficient α of 0.10 eV Å along [0 1 0] and next to nothing across it. The spins keep mostly to one axis, along [1 0 0]. Their component along it makes up 98% of their squared length, with each direction of k weighted by its splitting squared. Rashba's pattern makes up 65% of the spins' squared length, with the same weights."]}, "run_times": {"this_property": ["r²SCAN+SOC single point with band energies (18 atoms, 40 k-points, with a search for the band edges over many further k-points): 2.8 min on 16 vCPUs (AMD EPYC)."]}}